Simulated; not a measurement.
{"formula": "Cs2Cu2ThTe4", "space_group": "C2/m", "property": "band gap", "method": {"name": "HSE06, without phonons or spin–orbit coupling, but for the values that name the coupling", "program": "dft", "known_error": "In our tests on 80 compounds of Cu or Ag, HSE06 missed the measured gap by 0.35 eV on average, and was usually too narrow."}, "notes": ["The change that spin–orbit coupling makes to the gap is from HSE06 made self-consistent with it."], "values": {"band_gap_eV": 1.04, "gap_type": "direct", "valence_top_at": "Γ", "conduction_bottom_at": "Γ", "least_direct_gap_eV": 1.04, "band_gap_with_spin_orbit_eV": 0.91, "least_direct_gap_with_spin_orbit_eV": 0.91}, "structure": {"cell": {"a": 16.203, "b": 4.451, "c": 8.845, "beta": 108.01}, "sites": [["Cs", "4i", 0.1412, 0, 0.5616], ["Cu", "4i", 0.3292, 0, 0.0162], ["Th", "2a", 0, 0, 0], ["Te", "4i", 0.2, 0, 0.1557], ["Te", "4i", 0.4802, 0, 0.237]], "relaxed_in": "r²SCAN+rVV10", "starting_structure": "a calculated one from the Alexandria database"}, "ground_state": {"method": "r²SCAN+rVV10", "program": "dft", "energy_above_hull_meV_per_atom": 0, "band_gap_eV": 0.65, "band_gap_with_spin_orbit_eV": 0.58, "magnetic_order": "none"}, "run_times": {"this_property": ["HSE06 single point with band energies (9 atoms, 60 k-points, bands at 3 k-points): 32 s on 16 vCPUs (AMD EPYC).", "HSE06 single point, 2 runs (9 atoms): 15 s (16 k-points) and 41 s (60 k-points) on 16 vCPUs (Intel Xeon).", "HSE06+SOC single point (9 atoms, 16 k-points): 45 s on 16 vCPUs (AMD EPYC).", "Together these used 35 vCPU-minutes."]}}